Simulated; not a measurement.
{"formula": "V4AuGa", "space_group": "Cmmm", "property": "electric field gradients and quadrupole couplings", "method": {"name": "r²SCAN", "program": "dft", "known_error": "These runs use the DFT code's usual PAW data, as the ground state did."}, "notes": ["The gradients are for atoms at rest. Vzz is the tensor's principal value of largest size. A coupling is the size of eQVzz/h, for the isotope's tabulated quadrupole moment Q (Stone, IAEA, INDC(NDS)-0833, 2021). A site's number counts its element's sites in the structure's order.", "Spin–orbit coupling is left out, which can move the gradients at and beside Au. In our tests it moved some heavy elements' by next to nothing, and Bi's in Bi₂Se₃ by over half.", "The gradients are those of the magnetic state, whose order, uneven filling of the orbitals or slight distortion can give a site a gradient or an asymmetry that the structure's symmetry forbids. Where it makes a site's atoms differ, the largest is given. An NQR line leaves out the hyperfine field of that order, which would split it.", "The remaining notes are on the crystal's structure and ground state.", "r²SCAN can give a metal moments that are too large, or that the real one lacks, and can choose the wrong order."], "caution": "Some of these results are doubtful; see the notes after them.", "structure": {"cell": {"a": 4.495, "b": 8.728, "c": 4.455}, "sites": [["V", "4i", 0, 0.3276, 0], ["V", "4j", 0, 0.181, 0.5], ["Au", "2a", 0, 0, 0], ["Ga", "2c", 0.5, 0, 0.5]], "relaxed_in": "r²SCAN", "starting_structure": "a calculated one from the Alexandria database"}, "values": {"sites": {"V1": {"Vzz_1e21_V_per_m2": 0.99, "asymmetry": 0.05, "isotope": "51V", "quadrupole_coupling_size_MHz": 1.24, "highest_NQR_line_MHz": 0.266}, "V2": {"Vzz_1e21_V_per_m2": -1.93, "asymmetry": 0.98, "isotope": "51V", "quadrupole_coupling_size_MHz": 2.43, "highest_NQR_line_MHz": 0.466}, "Au": {"Vzz_1e21_V_per_m2": -16.0, "asymmetry": 0.02, "Vzz_axis": "towards a neighbouring V", "isotope": "197Au", "quadrupole_coupling_size_MHz": 212, "highest_NQR_line_MHz": 106}, "Ga": {"Vzz_1e21_V_per_m2": -6.72, "asymmetry": 0.23, "isotope": "69Ga", "quadrupole_coupling_size_MHz": 27.8, "highest_NQR_line_MHz": 14.0}}}, "ground_state": {"method": "r²SCAN", "program": "dft", "energy_above_hull_meV_per_atom": 116, "magnetic_order": "antiferromagnetic"}, "notes_on_the_results": {"notes": ["By Löwdin's projections in the DFT code, Au's d orbitals hold 9.48 electrons, and dxy + dx²−y² − (dxz + dyz)/2 − dz² is +0.04, with z along the axis of Vzz. These counts move charge from anions to cations, so they compare only between sites with like neighbours, and to about 0.03 electron. A positive imbalance makes Vzz more positive, but uneven p orbitals, which aren't counted, often outweigh it.", "The gradient at Au is less sure than the known error says. Those of linear gold(I) were 11 to 38% too small, and those of square-planar gold(III) up to 1.9 mm/s off, most of all where the measured one is near zero.", "At V1, V2 and Ga, a coarser mesh of k-points may change the gradient by up to a quarter, or by 0.04 × 10²¹ V/m² where it is small.", "Where the asymmetry is near 1, Vzz's sign and axis say little.", "The remaining notes are on the crystal's structure and ground state.", "In its magnetic order, a distortion strains the crystal by up to 0.2%, which is averaged out in the structure that is given."]}, "run_times": {"this_property": ["r²SCAN single point with electric field gradients (12 atoms, 1,080 k-points, spin-polarised): 53 s on 16 vCPUs (Intel Xeon).", "r²SCAN single point with electric field gradients on a coarser k-mesh as a check (12 atoms, 480 k-points, spin-polarised): 33 s on 16 vCPUs (Intel Xeon).", "r²SCAN single point (12 atoms, 576 k-points, spin-polarised): 76 s on 16 vCPUs (Intel Xeon).", "Together these used 43 vCPU-minutes."]}}